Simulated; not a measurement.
{"formula": "LaCuGa", "space_group": "Pnma", "property": "plasma frequency and Fermi velocity", "method": {"name": "r²SCAN", "program": "The DFT code and BoltzTraP2 26.3.1", "known_error": "In our tests on 28 metals, its plasma frequencies missed the measured ones by 13% in the median and were mostly too high, most of all in the magnets Fe and FeSn, at 1.7 and 2.6 times the measured."}, "notes": ["BoltzTraP2 interpolated the bands from 2484 irreducible k-points. The sums over the Fermi surface are at 300 K, without spin–orbit coupling. The plasma frequency is Drude's, unscreened. All electrons are taken to have one mean free path λ, which isn't calculated. Correlations that make electrons heavier are left out."], "structure": {"cell": {"a": 7.638, "b": 4.62, "c": 7.093}, "sites": [["La", "4c", 0.0239, 0.25, 0.1928], ["Cu", "4c", 0.3288, 0.25, 0.9198], ["Ga", "4c", 0.1826, 0.25, 0.5989]], "relaxed_in": "r²SCAN", "starting_structure": "a calculated one from the Alexandria database"}, "values": {"plasma_frequency_eV": 3.2, "rms_fermi_velocity_1e5_m_per_s": 3.75, "resistivity_times_mean_free_path_1e-16_ohm_m2": 19.5, "lowest_plasma_frequency_eV": 2.79, "highest_plasma_frequency_eV": 3.41, "resistivity_times_mean_free_path_along_best_axis_1e-16_ohm_m2": 16.5, "resistivity_times_mean_free_path_along_worst_axis_1e-16_ohm_m2": 26.8}, "ground_state": {"method": "r²SCAN", "program": "dft", "energy_above_hull_meV_per_atom": 9, "magnetic_order": "none"}, "notes_on_the_results": {"notes": ["The plasma frequency is 3.41 eV along b, 3.36 along a and 2.79 along c, with a root mean square of 3.20. On their own k-mesh, these sums have 0.58 states per eV and atom at the Fermi level.", "The resistivity times λ is 16.5 × 10⁻¹⁶ Ω m² along a, 17.9 along b and 26.8 along c, with a harmonic mean of 19.5."]}, "run_times": {"this_property": ["r²SCAN single point with band energies, 10 runs (12 atoms, 200 k-points): from 11 s (bands at 63 k-points) to 52 s (bands at 1,242 k-points) on 16 vCPUs (AMD EPYC), summing to 4.8 min.", "BoltzTraP2, band interpolation and Boltzmann transport, 5 runs (12 atoms, 6 bands): from 2 s (63 irreducible k-points) to 39 s (2,484 irreducible k-points) on 4 vCPUs (AMD EPYC), summing to 55 s.", "Together these used 81 vCPU-minutes."]}}